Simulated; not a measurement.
{"formula": "Cu2InGaSe4", "space_group": "I-4", "property": "lattice thermal conductivity", "of": {"temperature_K": 600}, "method": {"name": "the phonons' Boltzmann equation with three-phonon, four-phonon and isotope scattering, and wave-like tunnelling between branches, on forces from r²SCAN", "program": "The DFT code, phono3py 4.13 and FourPhonon 1.3, with our own scripts for the force constants", "known_error": "In our tests near 300 K, some in PBEsol, crystals that were too anharmonic for this method or had imaginary modes came out at 0.3 to 4 times the measured value."}, "notes": ["In and Ga are ordered here on sites with like surroundings, over which a real sample may mix them at random. The conductivity is the ordered model's. Scattering by disorder is left out, so the disordered alloy's may be several times lower, above all where it mixes unlike masses.", "An element's sites are numbered in the order in which the structure lists them.", "Wavevectors q are in the reciprocal axes of the conventional cell.", "The remaining notes are on the crystal's structure and ground state.", "r²SCAN puts Cu's and Ag's filled d levels too high, so such a compound's gap is typically 0.6 to 1.1 eV too narrow, and can close."], "caution": "Some of these results are doubtful; see the notes after them.", "values": {"conductivity_W_per_m_K": null}, "structure": {"cell": {"a": 5.702, "c": 11.402}, "sites": [["Cu", "2a", 0, 0, 0], ["Cu", "2c", 0, 0.5, 0.25], ["In", "2b", 0, 0, 0.5], ["Ga", "2d", 0, 0.5, 0.75], ["Se", "8g", 0.2337, 0.2356, 0.1309]], "relaxed_in": "r²SCAN", "starting_structure": "a calculated one from the Materials Project"}, "ground_state": {"method": "r²SCAN", "program": "dft", "energy_above_hull_meV_per_atom": 4, "magnetic_order": "none"}, "notes_on_the_results": {"notes": ["The conductivity isn't settled, since in displacements as large as thermal motion's at 600 K the cubic forces are 31.0% of the harmonic ones, and we trust force constants of the lattice at rest only up to 30%. Its phonons' widths are on average 6.1% of their frequencies. The fitted force constants give no imaginary phonon.", "The solution itself came to 2.82 W/(m K), as a mean over directions. That and the figures below may be far off, and count as no values. In our tests, crystals that were too anharmonic mostly came out at 0.4 to 0.9 times their measured conductivities, but CuI at 4 times. The force constants were fitted to the forces in 178 randomly displaced supercells, with Born charges found by perturbation theory with r²SCAN.", "By direction, the solution came to 2.78 W/(m K) in the plane of a and b, and 2.88 along c.", "The heat capacity is 1.77 MJ/(m³ K). In displacements as large as classical thermal motion's, the cubic forces are 31% of the harmonic ones. The strongest bonds set that figure, which says little of a loosely held atom. Over all the modes, most of which carry little heat, the phonons' widths are on average 6.1% of their frequencies, and would be 3.7% without four-phonon scattering. Four-phonon collisions make 27% of the scattering of those that carry the heat.", "Half of the heat is carried by phonons below 26 cm⁻¹, and nine tenths below 64, in a spectrum that reaches 246 and whose widest gap runs from 161 to 174. Half is carried by free paths of over 100 nm, in modes that hold 0.36% of the heat capacity. Half is carried by phonons that are faster than 2.2 km/s, and half by those that live longer than 43 ps. These medians follow whichever modes still carry the heat, so more scattering can raise them.", "By frequency, 24% of the heat is carried below 20 cm⁻¹, and from there, in steps of 10 cm⁻¹, the shares are 33, 17, 11, 5, 2, 3 and 1%, with 4% above 90. By branch, counted from the lowest at each wavevector, the first 6 carry 36, 30, 23, 1, 1 and 2%, and the other 18 together 7%.", "These are the 8 modes with the largest shares of the heat on this mesh of 1,210 wavevectors, each with its number of equivalent wavevectors, its frequency, speed and lifetime, and their joint share: branch 3 at q = (1/11, 0, 0), ×4, 21 cm⁻¹, 3.9 km/s, 90 ps, 6.8%; branch 2 at q = (1/11, 0, 1/5), ×8, 21 cm⁻¹, 2.5 km/s, 74 ps, 4.1%; branch 3 at q = (1/11, 0, 1/5), ×8, 34 cm⁻¹, 4.1 km/s, 26 ps, 4.0%; branch 2 at q = (1/11, 0, 0), ×4, 13 cm⁻¹, 2.5 km/s, 130 ps, 3.9%; branch 3 at q = (0, 0, 1/5), ×2, 23 cm⁻¹, 3.9 km/s, 82 ps, 3.5%; branch 1 at q = (1/11, 0, 0), ×4, 13 cm⁻¹, 2.4 km/s, 120 ps, 3.5%; branch 1 at q = (1/11, 0, 1/5), ×8, 13 cm⁻¹, 1.7 km/s, 130 ps, 3.4%; branch 2 at q = (1/11, 1/11, 1/5), ×8, 19 cm⁻¹, 2.0 km/s, 92 ps, 2.8%. The modes nearest Γ also stand for the longer waves that the mesh misses, so their shares, and those of the lowest frequencies, depend on the mesh. The four-phonon rates are sampled at random, so the lifetime and share of a mode that is scattered mostly that way can be far off.", "It would be 36% higher without four-phonon scattering, the same with one isotope of each element, and the same by relaxation times, which treat every collision as resisting the flow. Tunnelling between modes gives 6% of it, or 0.17 W/(m K), which is left out of the shares of the heat above. Our own correction for the longest sound waves, which phono3py's mesh samples poorly, gives 17% of the conductivity. In grains of 100 nm, whose walls scatter every phonon, it is 1.55 W/(m K), or 55% as much. Of the heat in those grains, tunnelling aside, half is carried below 37 cm⁻¹ and nine tenths below 83, and the lowest three branches carry 79%. With the bulk crystal's tunnelling, the conductivity within such a grain is 1.56 W/(m K) along a, 1.56 along b and 1.52 along c. Tunnelling isn't calculated again for the mean values without four-phonon scattering, with one isotope of each element and in grains, but is held at 0.17 W/(m K).", "By the fitted force constants, the lowest optical mode at Γ is 61 cm⁻¹, moving the atoms mostly perpendicular to c, with 47% of its kinetic energy on Cu (30% on Cu2 and 18% on Cu1), 35% on Se and 15% on In; and the lowest mode of the waves that double the cell, at q = (1/2, 1/2, 0), is 47 cm⁻¹, with 41% of its kinetic energy on Se, 32% on Cu (21% on Cu1 and 11% on Cu2) and 23% on In.", "At 600 K its phonons are strongly damped. Heat then also shifts their frequencies, which is left out, and can change the value by a third or more.", "A separate calculation of its harmonic spectrum, by frozen waves, found no imaginary mode at its own wavevectors."]}, "run_times": {"this_property": ["Drawing of randomly displaced supercells: 1 s on 4 vCPUs (Intel Xeon).", "r²SCAN single point, 154 runs: from 34 s (24 atoms, 40 k-points) to 10 min (40 atoms, 32 k-points) on 4 vCPUs, summing to 4.6 h.", "r²SCAN single point, 10 runs (40 atoms): from 3 s (3×3×3 k-mesh) to 4 s (30 k-points) on one H100 GPU, summing to 36 s.", "r²SCAN single point, 18 runs: from 10 s (24 atoms, 32 k-points) to 2.0 min (40 atoms, 30 k-points) on 16 vCPUs, summing to 10 min.", "r²SCAN DFPT permittivity and Born charges with their ground state (8 atoms, 200 k-points, 8×8×8 k-mesh for the density and further k-points of its own for the field's response): 7.4 min on 4 vCPUs (Intel Xeon 6975P-C).", "phono3py and FourPhonon, phonon Boltzmann transport with three-phonon scattering and randomly sampled four-phonon processes, after a fit of force constants to given forces (8 atoms, 1,210 three-phonon q-points): 3.5 min on 16 vCPUs (AMD EPYC).", "Together these used 23 vCPU-hours and 36 s of an H100."]}}